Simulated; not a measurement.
{"formula": "NbCoB2", "space_group": "Pnma", "property": "surface energy and work function", "of": {"face": "(1 0 0)", "terminations": ["2 Co, with Nb at 0.80 Å beneath it as cut", "Nb, with B at 0.21 Å beneath it as cut"]}, "method": {"name": "r²SCAN on a slab", "program": "dft", "known_error": "In our r²SCAN tests on four faces of Fe and Ni, work functions were 0.25 to 1.0 eV too low, and Fe's mean surface energy matched measurement; other magnets' are untested."}, "notes": ["The slab was started in the crystal's magnetic order, and no other was tried at the face.", "The surface stress is rough: in our test on one face of a metal, it went from 0.8 to 1.9 N/m with the mesh and the thickness.", "The moments are sizes, for each element's outermost atoms, however deep those lie. Each is within a sphere whose radius is about 0.4 of its atom's shortest bond, so a change in that bond at the face changes the value by that alone.", "The slab's two sides differ, so its energy and stress are their means, and any pair of numbers is in the order of the terminations.", "The slab is bare and stoichiometric. A learned potential (PET-OMat) chose its cut and starting positions, from which r²SCAN relaxed it, with its middle held. A reconstruction may have been missed, and no other thickness was tried.", "The remaining notes are on the crystal's structure and ground state.", "A real form can lie above another if it is made at high pressure or temperature. DFT can also misrank two forms, as r²SCAN puts rutile above anatase, and hcp Co above bcc.", "r²SCAN puts the magnetic metals Cr, Fe and Co too low in energy beside many of their compounds, so one that has been made can seem unstable, most of all where that element is among its competing phases.", "r²SCAN can give a metal moments that are too large, or that the real one lacks, and can choose the wrong order."], "structure": {"cell": {"a": 6.061, "b": 3.082, "c": 8.213}, "sites": [["Nb", "4c", 0.1328, 0.25, 0.1323], ["Co", "4c", 0.4956, 0.25, 0.8871], ["B", "4c", 0.168, 0.25, 0.8302], ["B", "4c", 0.2425, 0.25, 0.4226]], "relaxed_in": "r²SCAN", "starting_structure": "a measured one from the Crystallography Open Database", "slab": {"atoms": 32, "thickness_A": 12.1, "surface_cell": {"a": 3.08, "b": 8.21, "gamma": 90.0}}}, "values": {"mean_surface_energy_J_per_m2": 3.2, "work_function_eV": [4.52, 4.15], "mean_tensile_surface_stress_averaged_over_directions_N_per_m": 2.6, "outer_atoms_move_out_from_slab_middle_A": [{"Co": -0.01}, {"Nb": -0.31}], "moment_within_spheres_of_topmost_atoms_μB": [{"Co": {"least": 1.52, "greatest": 1.86}}, {"Co": 1.11}], "their_moment_within_spheres_in_the_crystal_μB": [{"Co": 1.12}, {"Co": 1.12}]}, "ground_state": {"method": "r²SCAN", "program": "dft", "energy_above_hull_meV_per_atom": 18, "magnetic_order": "antiferromagnetic"}, "notes_on_the_results": {"notes": ["The cut breaks 23.7 Nb–B (2.41 Å), 19.8 Co–B (2.04 to 2.16 Å), 19.8 Nb–Co (2.71 to 2.98 Å) and 7.9 Nb–Nb (3.11 Å) bonds per nm², for the two new faces together.", "Another cut of this face gives 3.25 J/m², as the mean of its two sides.", "Another cut of this face gives 3.29 J/m².", "The remaining notes are on the crystal's structure and ground state.", "The crystal lies 18 meV per atom above another structure of this formula, one from our own calculations in space group Pnma too but with its atoms arranged differently."]}, "run_times": {"this_property": ["The learned potential PET-OMat, first guess at the structure, which DFT may not use (16 atoms): 8 s on 4 vCPUs (AMD EPYC).", "The learned potential PET-OMat, screening and relaxations of candidate slabs, 4 runs (at most 96 atoms): from 51 s (1 face) to 2.2 min (13 faces) on 16 vCPUs, summing to 5.0 min.", "r²SCAN relaxation in a fixed cell, 5 runs (spin-polarised, cell with vacuum): from 50 s (32 atoms, 60 k-points, 5 steps) to 5.9 min (64 atoms, 36 k-points, 6 steps) on 16 vCPUs (AMD EPYC), summing to 14 min.", "r²SCAN single point, 9 runs (spin-polarised): from 56 s (16 atoms, 1,296 k-points) to 5.8 min (64 atoms, 72 k-points, cell with vacuum) on 16 vCPUs (AMD EPYC), summing to 20 min.", "Together these used 10 vCPU-hours.", "These runs were for 5 cuts of its faces together."]}}